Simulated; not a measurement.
{"formula": "ScZrRu", "space_group": "C2/m", "property": "orbital make-up of the electronic states", "method": {"name": "r²SCAN, with Löwdin's projections of the states", "program": "our DFT code", "known_error": "In our tests on 61 crystals, our DFT code and VASP agreed within 0.05 eV on a centre and 1 point on a share nine times in ten, but another choice of orbitals often changes a share by 10 to 60% of itself, and typically moves a centre by 0.1 eV, or by 0.3 for an early metal's d and 0.7 for a metal's p."}, "notes": ["Our DFT code projects the states on free atoms' orbitals, made orthogonal by Löwdin's method, and our own script averages over energy, so counts and shares are approximate.", "A shell's centre is the mean energy of the middle 80% of its filled states, over all its element's atoms, and its marks are the means around their 10% and 90% points. Its count includes its share of the bonds, so a formally empty shell has one too.", "Energies are from the Fermi level, and states are counted down to −12 eV, or −17 for Sc 3d and Zr 4d. A shell may have gaps between its marks, so its centre is a mean and needn't be a level. Weight in a distant band can pull a mark far out, and the centre too.", "Densities of states are of both spins, and are converged to about 5%, except beside narrow peaks and in dips. Those at the Fermi level are averaged over about 0.1 eV, so beside a steep edge they take in its tail.", "The rest of the states lies in shells that aren't named, such as most elements' outer s, or in no orbital, as between the atoms. Most metals' empty p shells aren't projected on, so their neighbours' counts and shares take in part of that weight.", "The d shell of Sc is wide enough to take in part of the neighbours' states, so its weight in the filled states and at the Fermi level can be too high."], "structure": {"cell": {"a": 5.978, "b": 9.216, "c": 5.18, "beta": 122.18}, "sites": [["Sc", "4i", 0.188, 0, 0.3603], ["Zr", "4g", 0, 0.3196, 0], ["Ru", "4h", 0, 0.2484, 0.5]], "relaxed_in": "r²SCAN", "starting_structure": "a calculated one from the Alexandria database"}, "values": {"filled_shells": {"Sc 3d": {"electrons_per_atom": 1.7, "centre_eV": -1.73, "lower_mark_eV": -3.4, "upper_mark_eV": -0.2}, "Zr 4d": {"electrons_per_atom": 3.0, "centre_eV": -2.02, "lower_mark_eV": -3.6, "upper_mark_eV": -0.3}, "Ru 4d": {"electrons_per_atom": 7.5, "centre_eV": -2.46, "lower_mark_eV": -3.6, "upper_mark_eV": -1.1}}, "states_at_the_fermi_level_per_eV_per_atom": 1.04, "mean_states_per_eV_per_atom_in_ranges_from_the_fermi_level": {"−1.5 to 0 eV": 0.88, "−0.3 to 0 eV": 0.97, "0 to 0.3 eV": 1.08, "0 to 1.5 eV": 1.09}, "shares_at_the_fermi_level_percent": {"Zr 4d": 38, "Sc 3d": 32, "Ru 4d": 12, "the rest": 18}, "states_at_the_fermi_level_per_eV_per_atom_of_its_element": {"Sc 3d": 0.99, "Zr 4d": 1.2, "Ru 4d": 0.39}}, "ground_state": {"method": "r²SCAN", "program": "our DFT code", "energy_above_hull_meV_per_atom": 92, "magnetic_order": "none"}, "notes_on_the_results": {"notes": ["Within 1.5 eV of the Fermi level the density of states, per eV and atom and averaged over about 0.1 eV, is highest (1.60) at +1.35 eV. Within 1.5 eV of the Fermi level it is lowest (0.48) at −0.50 eV."]}, "run_times": {"this_property": ["Our DFT code, r²SCAN single point with density of states (6 atoms, 8×8×8 k-mesh, 15×15×15 k-mesh for the density of states): 44 s on 16 vCPUs (Intel Xeon)."]}}